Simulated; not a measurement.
{"formula": "LaAuAl2", "space_group": "Cmcm", "property": "Bader charges", "method": {"name": "r²SCAN, with Bader's analysis of the density", "program": "our DFT code", "known_error": "In our tests on over 100 crystals, our DFT code's and VASP's mean charges of an element differed by 0.01 e in the median, and by about 0.3 e at most, in perchlorates, where our DFT code's match a calculation with all the electrons."}, "notes": ["A Bader charge is not an oxidation state: in a salt it's usually smaller, and in an alloy it also counts how the atoms share the space.", "Our own script averages the atoms' charges, and gives any maximum of the density on a bond between two like atoms of a non-metal or metalloid to those atoms.", "Electrons between the atoms, as in an electride, count as an atom's unless the density has a maximum there.", "The values leave out spin–orbit coupling."], "structure": {"cell": {"a": 4.615, "b": 10.687, "c": 6.879}, "sites": [["La", "4c", 0, 0.0821, 0.25], ["Au", "4c", 0, 0.7916, 0.25], ["Al", "8f", 0, 0.3694, 0.0552]], "relaxed_in": "r²SCAN", "starting_structure": "a calculated one from the Alexandria database"}, "values": {"mean_charges_e": {"La": 1.35, "Au": -2.51, "Al": 0.58}, "mean_basin_volumes_Å3": {"La": 22.2, "Au": 31.6, "Al": 15.5}}, "ground_state": {"method": "r²SCAN", "program": "our DFT code", "energy_above_hull_meV_per_atom": 87, "magnetic_order": "none"}, "run_times": {"this_property": ["Our DFT code, r²SCAN single point with Bader charges (8 atoms, 576 k-points): 16 s on 4 vCPUs (AMD EPYC)."]}}